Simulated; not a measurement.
{"formula": "Ni7GeSi2", "space_group": "I4/mmm", "property": "electric field gradients and quadrupole couplings", "method": {"name": "r²SCAN", "program": "our DFT code", "known_error": "In our tests on 74 crystals, 83 quadrupole couplings of various elements lay typically 10% from the measured ones, and within 25% four times in five, though small ones can be far off."}, "notes": ["The gradients are for atoms at rest. Vzz is the tensor's principal value of largest size. A coupling is the size of eQVzz/h, for the isotope's tabulated quadrupole moment Q (Stone, IAEA, INDC(NDS)-0833, 2021). A site's number counts its element's sites in the structure's order."], "caution": "Some of these results are doubtful; see the notes after them.", "structure": {"cell": {"a": 3.647, "c": 17.551}, "sites": [["Ni", "2a", 0, 0, 0], ["Ni", "4d", 0, 0.5, 0.25], ["Ni", "8g", 0, 0.5, 0.0965], ["Ge", "2b", 0, 0, 0.5], ["Si", "4e", 0, 0, 0.1721]], "relaxed_in": "r²SCAN", "starting_structure": "a calculated one from the Alexandria database"}, "values": {"sites": {"Ni1": {"Vzz_1e21_V_per_m2": -3.0, "asymmetry": 0.0, "isotope": "61Ni", "quadrupole_coupling_size_MHz": 11.7, "highest_NQR_line_MHz": 5.87}, "Ni2": {"Vzz_1e21_V_per_m2": 0.03}, "Ni3": {"Vzz_1e21_V_per_m2": -1.71, "asymmetry": 0.65, "isotope": "61Ni", "quadrupole_coupling_size_MHz": 6.72, "highest_NQR_line_MHz": 3.58}, "Ge": {"Vzz_1e21_V_per_m2": -2.2, "asymmetry": 0.0, "Vzz_axis": "along c", "isotope": "73Ge", "quadrupole_coupling_size_MHz": 10.4, "highest_NQR_line_MHz": 1.74}, "Si": {"Vzz_1e21_V_per_m2": 0.0}}}, "ground_state": {"method": "r²SCAN", "program": "our DFT code", "energy_above_hull_meV_per_atom": 83, "magnetic_order": "none"}, "notes_on_the_results": {"notes": ["By Löwdin's projections, Ge's p orbital along the axis of Vzz holds 1.11 electrons, and the two across it 1.06 each on average. These counts move charge from anions to cations, so they compare only between sites with like neighbours, and to about 0.03 electron. In our tests an imbalance of under 0.2 electron followed the gradient poorly.", "At Si, Vzz is under 0.005 in size, and is counted as zero.", "The gradient at Ni1, Ni2 and Ni3 is less sure than the known error says. In our repeats of gradients over 0.3 × 10²¹ V/m² that passed our other checks, our DFT code's and VASP's sizes differed by over a quarter at 17 of 48 sites of Ni and 12 of 44 of Ir, against 4% of all others.", "At Ni1, Ni2 and Ni3, a coarser mesh of k-points may change the gradient by up to a quarter, or by 0.04 × 10²¹ V/m² where it is small.", "At Ni2 the asymmetry comes out as 0.00, and 61Ni's coupling and highest NQR line as 0.126 and 0.063 MHz. Only Vzz is given as a value, and it shows only that the gradient is near zero, since in a metal so small a one may be mostly the k-mesh's noise."]}, "run_times": {"this_property": ["Our DFT code, r²SCAN single point with electric field gradients (10 atoms, 3,456 k-points): 39 s on 16 vCPUs (Intel Xeon).", "Our DFT code, r²SCAN single point with electric field gradients (10 atoms, 1,600 k-points): 44 s on 4 vCPUs (Intel Xeon).", "Our DFT code, r²SCAN single point (10 atoms, 800 k-points): 53 s on 4 vCPUs (Intel Xeon).", "Together these used 17 vCPU-minutes."]}}